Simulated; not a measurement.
{"formula": "Pd12Pt5Ag", "space_group": "C2/m", "property": "orbital make-up of the electronic states", "method": {"name": "r²SCAN, with Löwdin's projections of the states", "program": "our DFT code", "known_error": "In our tests on 61 crystals, our DFT code and VASP agreed within 0.05 eV on a centre and 1 point on a share nine times in ten, but another choice of orbitals often changes a share by 10 to 60% of itself, and typically moves a centre by 0.1 eV, or by 0.3 for an early metal's d and 0.7 for a metal's p."}, "notes": ["Our DFT code projects the states on free atoms' orbitals, made orthogonal by Löwdin's method, and our own script averages over energy, so counts and shares are approximate.", "A shell's centre is the mean energy of the middle 80% of its filled states, over all its element's atoms, and its marks are the means around their 10% and 90% points. Its count includes its share of the bonds, so a formally empty shell has one too.", "Energies are from the Fermi level, and states are counted down to −12 eV. A shell may have gaps between its marks, so its centre is a mean and needn't be a level. Weight in a distant band can pull a mark far out, and the centre too.", "Densities of states are of both spins, and are converged to about 5%, except beside narrow peaks and in dips. Those at the Fermi level are averaged over about 0.1 eV, so beside a steep edge they take in its tail.", "The rest of the states lies in shells that aren't named, such as most elements' outer s, or in no orbital, as between the atoms. Most metals' empty p shells aren't projected on, so their neighbours' counts and shares take in part of that weight.", "These states are calculated without spin–orbit coupling, which would split Pt 5d.", "The remaining notes are on the crystal's structure and ground state.", "The magnetic orders were compared without spin–orbit coupling, which is strong on Pt, and can change which is lowest."], "caution": "The crystal's structure or ground state is in some doubt; see the notes after the results.", "values": {"filled_shells": {"Pd 4d": {"electrons_per_atom": 9.2, "centre_eV": -2.64, "lower_mark_eV": -5.0, "upper_mark_eV": -0.6}, "Pt 5d": {"electrons_per_atom": 8.9, "centre_eV": -3.0, "lower_mark_eV": -5.2, "upper_mark_eV": -0.5}, "Ag 4d": {"electrons_per_atom": 9.8, "centre_eV": -4.25, "lower_mark_eV": -5.4, "upper_mark_eV": -1.8}}, "states_at_the_fermi_level_per_eV_per_atom": 1.26, "mean_states_per_eV_per_atom_in_ranges_from_the_fermi_level": {"−1.5 to 0 eV": 1.63, "−0.3 to 0 eV": 1.59, "0 to 0.3 eV": 1.07, "0 to 1.5 eV": 0.48}, "shares_at_the_fermi_level_percent": {"Pd 4d": 62, "Pt 5d": 32, "Ag 4d": 1, "the rest": 6}, "states_at_the_fermi_level_per_eV_per_atom_of_its_element": {"Pd 4d": 1.17, "Pt 5d": 1.45, "Ag 4d": 0.16}}, "structure": {"cell": {"a": 14.455, "b": 8.32, "c": 4.813, "beta": 109.65}, "sites": [["Pd", "4g", 0, 0.3329, 0], ["Pd", "4h", 0, 0.1648, 0.5], ["Pd", "8j", 0.1663, 0.167, 0.9987], ["Pd", "8j", 0.1672, 0.3338, 0.503], ["Pt", "2a", 0, 0, 0], ["Pt", "4i", 0.1653, 0, 0.4951], ["Pt", "4i", 0.3314, 0, 0.9901], ["Ag", "2d", 0, 0.5, 0.5]], "relaxed_in": "r²SCAN", "starting_structure": "a calculated one from the Alexandria database"}, "ground_state": {"method": "r²SCAN", "program": "our DFT code", "energy_above_hull_meV_per_atom": 15, "magnetic_order": "ferromagnetic"}, "notes_on_the_results": {"notes": ["Within 1.5 eV of the Fermi level the density of states, per eV and atom and averaged over about 0.1 eV, is highest (1.90) at −0.40 eV. Within 1.5 eV of the Fermi level it is lowest (0.24) at +0.90 eV.", "The remaining notes are on the crystal's structure and ground state.", "DFT often gives a metal weak moments that the real one lacks, so this one's may not be real.", "Spin–orbit coupling takes the ground state's density of states at the Fermi level from 1.26 to 1.58 per eV per atom. So large a change may come from a sharp peak, and is then unreliable.", "Spin–orbit coupling takes the ground state's largest spin moment from 0.45 to 0.15 μB."]}, "run_times": {"this_property": ["Our DFT code, r²SCAN single point with density of states (18 atoms, 200 k-points, 1,500-point k-mesh for the density of states, spin-polarised): 6.8 min on 16 vCPUs (Intel Xeon)."]}}